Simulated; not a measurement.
{"formula": "RbIn4I5", "space_group": "I4/m", "property": "relaxed structure and formation energy", "method": {"name": "r²SCAN+rVV10", "program": "our DFT code"}, "notes": ["A learned potential took the relaxation's first steps, and DFT finished it. No distortion of lower symmetry was looked for, except any that an order of spins or orbitals brings, so the crystal may be unstable against one.", "The values with spin–orbit coupling rest on a further run, with no atom moved. All the others leave it out. In our tests on six compounds, our DFT code and VASP differed by 0.01 eV per atom on average in the coupling's effect on the formation energy.", "The hull is built from a list of measured and predicted phases of these elements, in the same method. Most of those were relaxed by a learned potential and then loosely by DFT, which in a few left the potential's cell as it was.", "A label such as I1 counts that element's sites, in the structure's order.", "The formation energy is relative to bcc Rb, fcc In and solid I₂.", "Our list of phases has no other structure of this formula, so none was compared.", "The gap of a halide in r²SCAN+rVV10 is typically 25 to 35% too narrow, by our tests."], "structure": {"cell": {"a": 11.031, "c": 6.969}, "sites": [["Rb", "2a", 0, 0, 0], ["In", "8h", 0.2005, 0.3962, 0], ["I", "2b", 0, 0, 0.5], ["I", "8h", 0.0994, 0.6897, 0]], "relaxed_in": "r²SCAN+rVV10", "before_relaxation": {"source": "a calculated one from the Alexandria database", "space_group": "I4/m", "cell": {"a": 11.251, "c": 7.105}, "sites": [["Rb", "2a", 0, 0, 0], ["In", "8h", 0.1999, 0.3962, 0], ["I", "2b", 0, 0, 0.5], ["I", "8h", 0.1012, 0.6897, 0]]}}, "values": {"formation_energy_eV_per_atom": -0.703, "energy_above_hull_meV_per_atom": 57, "cohesive_energy_eV_per_atom": 2.57, "band_gap_eV": 1.8, "gap_is_direct": true, "least_direct_gap_eV": 1.8, "density_g_per_cm3": 4.62, "volume_Å3_per_atom": 42.4, "magnetic_order": "none", "formation_energy_with_spin_orbit_eV_per_atom": -0.686, "band_gap_with_spin_orbit_eV": 1.75, "least_direct_gap_with_spin_orbit_eV": 1.75, "dimensions_of_bonding": 3, "is_polar": false, "nearest_neighbours_Å": {"In–I": 3.42, "Rb–I": 3.48}, "neighbours": {"Rb": "6 I (2 at 3.48 and 4 at 3.59 Å) [RbI₆ octahedron]", "In": "6 I at 3.42 to 3.50 Å [InI₆ octahedron, angles 87 to 94°]", "I1": "2 Rb at 3.48 Å and 4 In at 3.50 Å", "I2": "5 In (1 at 3.42, 1 at 3.44 and 3 at 3.49 Å) and 1 Rb at 3.59 Å"}, "lowest_mixture_of_other_formulas": [{"formula": "InI", "space_group": "Cmcm", "share_of_atoms": 0.8, "formation_energy_eV_per_atom": -0.522, "structure_is_from": "the Materials Project"}, {"formula": "RbI", "space_group": "Fm-3m", "share_of_atoms": 0.2, "formation_energy_eV_per_atom": -1.71, "structure_is_from": "the Materials Project"}], "energy_above_that_mixture_meV_per_atom": 57}, "notes_on_the_results": {"notes": ["Through its 6 I, In shares edges with 9 In, and corners with 5 In (In–I–In 176 to 180°). That count leaves out Rb.", "The relaxed crystal is itself among the listed phases, one from Alexandria.", "No moments survive from a start with parallel spins.", "The band gap is direct, at the zone-boundary point k = (0.5, 0, 0.5). Here k is in the reciprocal axes of the conventional cell."], "on_the_method": {"known_error": "On compounds with a large volume per atom in our tests, it missed measured formation enthalpies by 0.06 eV per atom and volumes by 1.7% on average. Its competing phases and elements may have used any of our builds. Put on one zero, their energies agreed within 0.13 meV per atom in nine of ten, but about one magnetic run in fifty ended in another state."}}, "run_times": {"relaxation_and_ground_state": ["The learned potential PET-MAD, first guess at the structure, which DFT may not use (10 atoms): 10 s on 4 vCPUs (Intel Xeon).", "Our DFT code, r²SCAN+rVV10 single point, 2 runs (10 atoms): 9 s (3×3×3 k-mesh) and 18 s (24 k-points, spin-polarised) on 4 vCPUs (Intel Xeon).", "Our DFT code, r²SCAN+rVV10 relaxation (10 atoms, 24 k-points, 6 steps): 19 s on 4 vCPUs (Intel Xeon).", "Our DFT code, r²SCAN+rVV10 relaxation (10 atoms, 96 k-points, 2 steps): 11 s on 16 vCPUs (Intel Xeon).", "Our DFT code, r²SCAN+rVV10 single point with band energies, 2 runs (10 atoms, 24 k-points): 8 s (bands at 37 k-points) and 9 s (bands at 38 k-points) on 16 vCPUs (Intel Xeon).", "Our DFT code, r²SCAN+rVV10+SOC single point with band energies (10 atoms, 3×3×3 k-mesh, bands at 7 k-points): 8 s on 16 vCPUs (Intel Xeon).", "Together these used 13 vCPU-minutes."]}}